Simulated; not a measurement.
{"formula": "NdNiIn", "space_group": "P-62m", "property": "optical response and colour of a metal", "method": {"name": "r²SCAN", "program": "our DFT code", "known_error": "In our tests on 21 metals, its reflectance near 633 nm missed the measured one by 4 percentage points in the median, but by 19 to 28 in copper, TiN and AuAl₂, and in an earlier test by 38 in VN."}, "notes": ["The spectrum is that of independent particles, without local fields or spin–orbit coupling. The free electrons' damping isn't calculated, but taken as 0.1 eV. The transitions between bands are smeared by 0.1 eV, and their lifetimes, which would smooth peaks and dips, are left out.", "A reflectance is a flat surface's at normal incidence, and the colour is that of its mirror reflection in daylight. They and ε are means over polarisations. The film is free-standing and has that mean ε, and the sunlight is AM1.5G. The sphere is far smaller than the wavelength, and a value for a range is a mean over photon energy.", "The 4f electrons of Nd are held in the core, so every transition from or to them is missing.", "The lowest plasmon is taken as the first energy at which ε₁ rises through zero with an ε₂ under 2, or under 5 if that zero is sharp. The strongest peak of energy loss can lie far higher. Over 8 eV ε₁ often grazes zero, so the plasmon can be many eV wide, and another zero could have counted. Its energy hasn't been tested against measurement.", "The remaining notes are on the crystal's structure and ground state.", "Nd is calculated as trivalent, with its 4f electrons held in the core, so their moment and levels are left out. Its PAW file is pslibrary's, regenerated with an added f projector that was set by agreement with VASP."], "caution": "The crystal's structure or ground state is in some doubt; see the notes after the results.", "values": {"unscreened_plasma_energy_of_free_electrons_eV": 3.36, "least_unscreened_plasma_energy_over_polarisations_eV": 2.82, "polarisation_of_plasmon_and_onset": "along c", "lowest_plasmon_eV": 12.82, "interband_onset_eV": null, "reflectance_percent": {"450 nm": 53, "550 nm": 57, "633 nm": 56, "650 nm": 55}, "permittivity_at_633_nm": {"ε1": 1.7, "ε2": 25}, "interband_ε2": {"0.5 eV": 53, "0.75 eV": 35, "1 eV": 29, "1.25 eV": 23, "1.5 eV": 22, "2 eV": 25, "3 eV": 13, "5 eV": 6.0}, "colour_CIELAB": {"L*": 80, "a*": 1, "b*": 3, "C*": 3}, "sunlight_absorbed_by_an_opaque_piece_percent": 43, "daylight_through_a_10_nm_film_percent": 21, "width_of_hyperbolic_range_eV": 0.0, "absorption_of_a_small_sphere_in_water_um2_per_um3": {"400 to 700 nm": 15, "700 to 1350 nm": 5.7}, "mean_interband_ε2_from_800_to_2500_nm": 30}, "structure": {"cell": {"a": 7.514, "c": 3.934}, "sites": [["Nd", "3f", 0.4156, 0, 0], ["Ni", "1a", 0, 0, 0], ["Ni", "2d", "1/3", "2/3", 0.5], ["In", "3g", 0.7543, 0, 0.5]], "relaxed_in": "r²SCAN", "starting_structure": "a calculated one from the Materials Project"}, "ground_state": {"method": "r²SCAN", "program": "our DFT code", "energy_above_hull_meV_per_atom": 4, "magnetic_order_without_4f_moments": "none"}, "notes_on_the_results": {"notes": ["The free electrons' plasma energy is 3.36 eV (2.8 across c and 4.2 along c). The plasmon is given for light polarised along c, where the crystal conducts best. That polarisation's ε₁ first rises through zero at 1.13 eV, but with an ε₂ of 17 that is too damped to count as a plasmon. The lowest zero that is sharp, or has little loss, is the plasmon at 12.82 eV.", "For light polarised along c, the ε₂ of the transitions between bands is already over 1 at 0.3 eV, the lowest energy that is looked at, so no onset is given. A clear window, in which it stays under 1 just above the plasmon, is looked for only where the plasmon lies under 5 eV.", "At 633 nm, by axis, ε is 2.9 + 24i across c and −0.76 + 28i along c. Depending on the polarisation, it reflects 55% across c and 59% along c, a contrast of 5 points by the unrounded values.", "The absorption of a small sphere of it in water has no strong, clear peak between 0.5 and 5 eV, but rises to 86 μm² per μm³ by 5 eV. The sphere's plasmon needs ε₁ near −3.5 and a small ε₂.", "From 1.14 eV to 1.31 eV, ε₁ is negative for one polarisation and positive for another, and that is the widest of several such stretches. But to count as hyperbolic it has to be larger in size than ε₂ in both, and no such range is 0.05 eV wide. Within that stretch it comes nearest at 1.20 eV, where ε is −5.0 + 28i across c and 3.5 + 19i along c.", "The remaining notes are on the crystal's structure and ground state.", "Learned potentials relaxed some other structures of this formula and put them higher, and DFT didn't calculate them, so one may still be lower."]}, "run_times": {"this_property": ["Our DFT code, r²SCAN single point with independent-particle optics (9 atoms, 396 k-points, 85 empty bands): 22 min on 4 vCPUs (AMD EPYC)."]}}